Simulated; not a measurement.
{"formula": "Na2CuHgF6", "space_group": "P2_1/c", "property": "refractive index and optical absorption", "method": {"name": "r²SCAN by independent particles, moved to HSE06's gap, without excitons, local fields, phonons or spin–orbit coupling", "program": "dft", "known_error": "We have no test on magnets, and in our tests on 54 other crystals with direct gaps over 1.2 eV, it missed the refractive index measured below the gap by 3% on average."}, "notes": ["The onsets share the error of HSE06's gap. In our tests on 44 magnetic insulators of 3d metals, HSE06 missed the measured gap, mostly an edge of absorption, by 0.7 eV on average, and was usually too wide.", "Coordinates of k are in the reciprocal axes of the conventional cell.", "The remaining notes are on the crystal's structure and ground state.", "r²SCAN can choose the wrong magnetic order, or give one to a crystal that really has none."], "caution": "Some of these results are doubtful; see the notes after them.", "structure": {"cell": {"a": 5.682, "b": 5.714, "c": 9.592, "beta": 120.17}, "sites": [["Na", "4e", 0.1998, 0.0653, 0.7251], ["Cu", "2a", 0, 0, 0], ["Hg", "2d", 0.5, 0, 0.5], ["F", "4e", 0.0945, 0.2128, 0.4423], ["F", "4e", 0.1776, 0.6695, 0.4087], ["F", "4e", 0.4116, 0.0776, 0.2627]], "relaxed_in": "r²SCAN", "starting_structure": "a calculated one from the Alexandria database"}, "values": {"refractive_index_at_long_wavelengths": 1.53, "electronic_permittivity": 2.34, "refractive_index_at_589_nm": 1.55, "refractive_index_at_589_nm_by_polarisation": {"nearly perpendicular to the bc plane": 1.53, "along b": 1.54, "at 5° from c": 1.57}, "birefringence_at_long_wavelengths": 0.044, "birefringence_at_589_nm": 0.047, "abbe_number": 43, "onset_of_direct_absorption_at_1_per_μm_eV": 4.22, "onset_above_band_gap_eV": 0.07, "onset_of_direct_absorption_at_10_per_μm_eV": 5.67, "direct_absorption_at_589_nm_per_μm": 0, "efficiency_of_an_ideal_solar_cell_0.5_μm_thick_by_direct_absorption_percent": 0.0}, "ground_state": {"method": "r²SCAN", "program": "dft", "energy_above_hull_meV_per_atom": 26, "magnetic_order": "ferromagnetic", "kind_of_order_is_decided_in_this_method": false}, "notes_on_the_results": {"notes": ["Every transition is moved up by 2.29 eV, which makes the least direct gap 4.22 eV, as in HSE06. The band gap in HSE06 is 4.15 eV, and without phonons nothing is absorbed between the two.", "The transition across r²SCAN's least direct gap, at the zone-boundary point k = (0.5, 0.5, −0.5), is forbidden or nearly so: its Kane energy 2|p|²/m is under 0.01 eV. No transition at that point up to 3.0 eV higher has a mean Kane energy of 1 eV.", "The polarisations' onsets lie close together: their spread, from where one reaches 1 per μm to where all do, is 0.04 eV.", "Up to 11 eV, the mean ε₂, smoothed by 0.1 eV, has 5 peaks, of which the lowest in energy and the most prominent are 1.0 at 5.8 eV, 0.94 at 6.5 eV, 1.3 at 7.8 eV and 1.4 at 9.6 eV.", "The shift exceeds the gap that it corrects, so the strength of the absorption near the edge is uncertain. Where that absorption is strong, the index is uncertain too, even at long wavelengths. In a magnet one shift for all transitions is crude, and those within an ion's own shell, which colour many such crystals, are missing. If p, d or f levels of Hg form a band edge, spin–orbit coupling mixes them, which can brighten a weak or forbidden transition, though not one that parity forbids.", "The remaining notes are on the crystal's structure and ground state.", "The magnetic order is undecided, since the lowest states are too close to rank with confidence.", "The gap depends on the order: in r²SCAN and on the same k-points, another state, with opposed spins and no net moment, has a gap that is 0.11 eV wider.", "Without a U, the gap in r²SCAN of a compound with moments on an open d shell can be several times too narrow."]}, "run_times": {"this_property": ["HSE06 single point with band energies (20 atoms, 30 k-points, bands at 6 k-points, spin-polarised): 55 s on 16 vCPUs (Intel Xeon).", "r²SCAN single point with independent-particle optics (20 atoms, 160 k-points, 40-point k-mesh for the optics, 159 bands, k·p interpolation between the k-points, spin-polarised): 92 s on 16 vCPUs (Intel Xeon).", "r²SCAN single point with independent-particle optics (20 atoms, 160 k-points, 1 k-point for the optics, 29 empty bands, spin-polarised): 1.9 min on 16 vCPUs (Intel Xeon).", "Together these used 70 vCPU-minutes."]}}